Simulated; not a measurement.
{"formula": "Ca3DySb3", "space_group": "Cc", "property": "relaxed structure and formation energy", "method": {"name": "r²SCAN+rVV10", "program": "our DFT code"}, "notes": ["A learned potential took the relaxation's first steps, and DFT finished it. No distortion of lower symmetry was looked for, except any that an order of spins or orbitals brings, so the crystal may be unstable against one.", "The values with spin–orbit coupling rest on a further run, with no atom moved. All the others leave it out.", "The hull is built from a list of measured and predicted phases of these elements, in the same method. Most of those were relaxed by a learned potential and then loosely by DFT, which in a few left the potential's cell as it was.", "A label such as Ca1 counts that element's sites, in the structure's order.", "Our list of phases has no other structure of this formula, so none was compared.", "Dy is calculated as trivalent, with its 4f electrons held in the core, so their moment and levels are left out. Its PAW file is pslibrary's, regenerated with an added f projector that was set by agreement with VASP.", "Holding 4f in the core leaves false steps in formation energy from one lanthanide to the next. The energy above the hull mostly cancels these steps. A frozen 4f shell overstates the lanthanides' contraction. In our r²SCAN tests against measured cells, insulators' volumes were typically 2% too large with Pr or Nd and 1 to 2% too small with Dy to Tm, against 0.5% too large with Y, La or Lu.", "Without spin–orbit coupling, a narrow gap in r²SCAN+rVV10 of a compound of Sb, Te, Hg or Tl can be too wide as well as too narrow.", "With spin–orbit coupling a gap in r²SCAN+rVV10 is usually too narrow, so it needn't be nearer the real one than the gap without.", "Its values with spin–orbit coupling are our DFT code's without it, plus the changes that VASP finds in r²SCAN, since our DFT code can't add it with our PAW files that hold 4f electrons in the core."], "values": {"formation_energy_eV_per_atom": -1.291, "energy_above_hull_meV_per_atom": 0, "band_gap_eV": 0.73, "gap_is_direct": false, "least_direct_gap_eV": 0.96, "density_g_per_cm3": 5.25, "volume_Å3_per_atom": 29.28, "magnetic_order_without_4f_moments": "none", "formation_energy_with_spin_orbit_eV_per_atom": -1.288, "band_gap_with_spin_orbit_eV": 0.54, "least_direct_gap_with_spin_orbit_eV": 0.76, "dimensions_of_bonding": 3, "is_polar": true, "nearest_neighbours_Å": {"Dy–Sb": 3.07, "Ca–Sb": 3.12}, "neighbours": {"Ca1, Ca2 and Ca3": "6 Sb at 3.12 to 3.41 Å, 2 Ca at 3.55 to 3.56 Å and 1 Dy at 3.63 to 3.64 Å", "Dy": "6 Sb at 3.07 to 3.33 Å and 3 Ca (2 at 3.63 and 1 at 3.64 Å)", "Sb1 and Sb2": "2 Dy at 3.07 to 3.30 Å and 6 Ca at 3.13 to 3.40 Å", "Sb3": "6 Ca at 3.12 to 3.41 Å and 2 Dy at 3.31 and 3.33 Å"}, "lowest_mixture_of_other_formulas": [{"formula": "Ca16Sb11", "space_group": "P-42_1m", "share_of_atoms": 0.551, "formation_energy_eV_per_atom": -1.224, "structure_is_from": "Alexandria"}, {"formula": "DySb", "space_group": "Fm-3m", "share_of_atoms": 0.286, "formation_energy_eV_per_atom": -1.394, "structure_is_from": "the Materials Project"}, {"formula": "Ca5Sb3", "space_group": "Pnma", "share_of_atoms": 0.163, "formation_energy_eV_per_atom": -1.196, "structure_is_from": "the Materials Project"}], "energy_above_that_mixture_meV_per_atom": -23}, "structure": {"cell": {"a": 9.366, "b": 13.152, "c": 8.132, "beta": 125.08}, "sites": [["Ca", "4a", 0, 0.0006, 0], ["Ca", "4a", 0.1003, 0.2482, 0.2124], ["Ca", "4a", 0.3142, 0.1791, 0.8474], ["Dy", "4a", 0.0683, 0.4266, 0.8527], ["Sb", "4a", 0.2414, 0.3806, 0.6034], ["Sb", "4a", 0.318, 0.0603, 0.4827], ["Sb", "4a", 0.4272, 0.3102, 0.2231]], "relaxed_in": "r²SCAN+rVV10", "before_relaxation": {"source": "a guess, made by putting other elements into another crystal's structure, and relaxing or resizing it with learned potentials", "space_group": "Cc", "cell": {"a": 9.414, "b": 13.217, "c": 8.172, "beta": 125.01}, "sites": [["Ca", "4a", 0, 0.0006, 0], ["Ca", "4a", 0.1027, 0.2493, 0.2158], ["Ca", "4a", 0.3138, 0.1799, 0.8508], ["Dy", "4a", 0.0671, 0.4286, 0.854], ["Sb", "4a", 0.2416, 0.3809, 0.6051], ["Sb", "4a", 0.3185, 0.0606, 0.4844], ["Sb", "4a", 0.4285, 0.3104, 0.2261]]}}, "notes_on_the_results": {"notes": ["The formation energy is relative to fcc Ca, hcp Dy (taken without spin, though weak 5d moments would lower that metal by about 20 meV per atom in r²SCAN with 4f frozen) and rhombohedral Sb.", "The relaxed crystal is itself among the listed phases, one built by analogy with a form of Eu₃DySb₃.", "No moments survive from a start with parallel spins.", "The band gap is indirect, from Γ to a point near k = (0.25, 0.58, −0.58). The least direct gap lies at Γ. Here k is in the reciprocal axes of the conventional cell.", "In VASP's r²SCAN, the gap with spin–orbit coupling is 0.57 eV, against 0.76 eV without it. Its band edges weren't searched for again with spin–orbit coupling, so its gap with that may be too wide."], "on_the_method": {"known_error": "On compounds with a large volume per atom in our tests, it missed measured formation enthalpies by 0.06 eV per atom and volumes by 1.7% on average. Its competing phases and elements may have used any of our builds. Put on one zero, their energies agreed within 0.13 meV per atom in nine of ten, but about one magnetic run in fifty ended in another state."}}, "run_times": {"relaxation_and_ground_state": ["The learned potential PET-OMat, first guess at the structure, which DFT may not use (14 atoms): 10 s on 4 vCPUs (AMD EPYC).", "Our DFT code, r²SCAN+rVV10 single point (14 atoms, 3×3×3 k-mesh, spin-polarised): 48 s on 4 vCPUs (Intel Xeon).", "Our DFT code, r²SCAN+rVV10 single point, 2 runs (14 atoms): 22 s (96 k-points) and 24 s (128 k-points) on 16 vCPUs (Intel Xeon).", "Our DFT code, r²SCAN+rVV10 relaxation (14 atoms, 45 k-points, 5 steps): 20 s on 16 vCPUs (Intel Xeon).", "Our DFT code, r²SCAN+rVV10 single point with band energies, 2 runs (14 atoms, 60 k-points): 32 s (bands at 85 k-points) and 32 s (bands at 35 k-points) on 16 vCPUs (Intel Xeon)."]}}